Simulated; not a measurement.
{"formula": "Ba3Sc2S6", "space_group": "I4/mmm", "property": "spin–orbit splittings at the band edges", "method": {"name": "r²SCAN with spin–orbit coupling", "program": "dft", "known_error": "In our tests on 11 semiconductors with no atom heavier than tellurium, r²SCAN's split-off energies were typically 5% under the measured ones (in Carrier and Wei, arXiv:cond-mat/0403409), while its gaps are usually too narrow, and its spin splittings have had only one test against measurement (Sakano et al., arXiv:1205.3005)."}, "notes": ["The bands, and so the gap, were made self-consistent with spin–orbit coupling, with no atom moved.", "The crystal has an inversion, which with time reversal keeps every level twofold, so no band's spins are split.", "Coordinates of k are in the reciprocal axes of the conventional cell.", "The remaining notes are on the crystal's structure and ground state.", "The gap in r²SCAN+rVV10 is typically 20 to 30% too narrow, by our tests."], "caution": "The crystal's structure or ground state is in some doubt; see the notes after the results.", "structure": {"cell": {"a": 4.927, "c": 24.814}, "sites": [["Ba", "2a", 0, 0, 0], ["Ba", "4e", 0, 0, 0.1758], ["Sc", "4e", 0, 0, 0.3971], ["S", "4e", 0, 0, 0.301], ["S", "8g", 0, 0.5, 0.0826]], "relaxed_in": "r²SCAN+rVV10", "starting_structure": "a calculated one from the Alexandria database"}, "values": {"r²SCAN_gap_without_the_coupling_eV": 1.37, "r²SCAN_gap_with_the_coupling_eV": 1.37, "valence_top_at": "zone-boundary point k = (0.5, 0.5, 0)", "conduction_bottom_at": "zone-boundary point k = (0.5, 0.5, 0)", "valence_spin_splitting_meV": 0, "valence_spin_splitting_coefficient_α_eV_Å": 0, "conduction_spin_splitting_meV": 0, "conduction_spin_splitting_coefficient_α_eV_Å": 0}, "ground_state": {"method": "r²SCAN+rVV10", "program": "dft", "energy_above_hull_meV_per_atom": 55, "magnetic_order": "none"}, "notes_on_the_results": {"notes": ["Without the coupling, neither edge is a threefold level that lies clear of the other bands, so no split-off energy is given.", "The remaining notes are on the crystal's structure and ground state.", "The crystal lies 55 meV per atom above another structure of this formula, one from our own calculations in space group R-3c."]}, "run_times": {"this_property": ["r²SCAN single point, 2 runs (11 atoms): 6 s (49 k-points) and 10 s (128 k-points) on 4 vCPUs.", "r²SCAN single point with band energies, 3 runs (11 atoms, 49 k-points): from 8 s (bands at 10 k-points) to 13 s (bands at 49 k-points) on 4 vCPUs, summing to 30 s.", "r²SCAN+SOC single point with band energies (11 atoms, 49 k-points, with a search for the band edges over many further k-points): 12 s on 16 vCPUs (AMD EPYC).", "Together these used 6.3 vCPU-minutes."]}}